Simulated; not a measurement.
{"formula": "CuNbN2", "space_group": "R-3m", "property": "spin–orbit splittings at the band edges", "method": {"name": "r²SCAN with spin–orbit coupling", "program": "dft", "known_error": "In our tests on 11 semiconductors with no atom heavier than tellurium, r²SCAN's split-off energies were typically 5% under the measured ones (in Carrier and Wei, arXiv:cond-mat/0403409), while its gaps are usually too narrow, and its spin splittings have had only one test against measurement (Sakano et al., arXiv:1205.3005)."}, "notes": ["The bands, and so the gap, were made self-consistent with spin–orbit coupling, with no atom moved.", "The crystal has an inversion, which with time reversal keeps every level twofold, so no band's spins are split.", "Coordinates of k are in the reciprocal axes of the conventional cell."], "caution": "The crystal's structure or ground state is in some doubt; see the notes after the results.", "values": {"r²SCAN_gap_without_the_coupling_eV": 0.46, "r²SCAN_gap_with_the_coupling_eV": 0.42, "valence_top_at": "zone-boundary point k = (0, 0, 1.5)", "conduction_bottom_at": "zone-boundary point k = (0.5, 0, 0.5)", "valence_spin_splitting_meV": 0, "valence_spin_splitting_coefficient_α_eV_Å": 0, "conduction_spin_splitting_meV": 0, "conduction_spin_splitting_coefficient_α_eV_Å": 0}, "measured": ["Measured: optical gap 1.3 eV (optical absorption onset)."], "structure": {"cell": {"a": 3.145, "c": 17.35}, "sites": [["Cu", "3a", 0, 0, 0], ["Nb", "3b", 0, 0, 0.5], ["N", "6c", 0, 0, 0.1058]], "relaxed_in": "r²SCAN", "starting_structure": "a calculated one from the Materials Cloud three-dimensional crystals database, as copied in the data set Massive Atomic Diversity"}, "ground_state": {"method": "r²SCAN", "program": "dft", "energy_above_hull_meV_per_atom": 137, "magnetic_order": "none"}, "notes_on_the_results": {"notes": ["Without the coupling, neither edge is a threefold level that lies clear of the other bands, so no split-off energy is given.", "The remaining notes are on the crystal's structure and ground state.", "In r²SCAN, a gap as narrow as this crystal's is often half the real one, or less."]}, "run_times": {"this_property": ["r²SCAN+SOC single point with band energies (4 atoms, 338 k-points, with a search for the band edges over many further k-points): 11 s on 4 vCPUs (AMD EPYC)."]}}